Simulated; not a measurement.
{"formula": "Y4In5S13", "space_group": "Pbam", "property": "relaxed structure and formation energy", "method": {"name": "r²SCAN", "program": "dft", "known_error": "On compounds other than oxides and halides in our tests, it missed measured formation enthalpies by 0.06 eV per atom and volumes by 1.6% on average. Its competing phases and elements may have used any of our builds. Put on one zero, their energies agreed within 0.13 meV per atom in nine of ten, but about one magnetic run in fifty ended in another state."}, "notes": ["The hull is built from a list of measured and predicted phases of these elements, in the same method. Most of those were relaxed by a learned potential and then loosely by DFT, which in a few left the potential's cell as it was.", "In our tests the cohesive energies of 22 transition metals missed by 0.4 eV per atom on average, and a compound carries its elements' errors in proportion.", "The states at the Fermi level are averaged over about 0.1 eV.", "A label such as Y1 counts that element's sites, in the structure's order.", "The formation energy is relative to hcp Y (ferromagnetic in r²SCAN, unlike the real metal; the moments lower that metal by about 40 meV per Y atom), tetragonal In and orthorhombic S₈.", "Our list of phases has no other structure of this formula, so none was compared."], "values": {"formation_energy_eV_per_atom": -1.453, "energy_above_hull_meV_per_atom": 54, "cohesive_energy_eV_per_atom": 4.49, "band_gap_eV": 0.0, "states_at_fermi_level_per_eV_per_atom": 0.15, "unenhanced_sommerfeld_coefficient_mJ_per_K2_per_mol_of_atoms": 0.36, "density_g_per_cm3": 4.56, "volume_Å3_per_atom": 22.28, "magnetic_order": "none", "dimensions_of_bonding": 3, "is_polar": false, "nearest_neighbours_Å": {"In–S": 2.46, "Y–S": 2.76}, "neighbours": {"Y1": "8 S (7 at 2.82 to 2.88 and 1 at 3.75 Å) [1 more S at 4.04 Å]", "Y2": "8 S (6 at 2.76 to 2.87 and 2 at 3.28 Å)", "In1 and In2": "6 S at 2.50 to 2.72 Å [InS₆ octahedron, angles 81 to 99°]", "In3": "5 S (2 at 2.46, 2 at 2.48 and 1 at 3.33 Å) [InS₄ tetrahedron, angles 103 to 114°; 1 more S at 3.65 Å]", "S1": "4 In at 2.66 Å and 2 Y at 3.75 Å", "S2 and S7": "2 In at 2.46 to 2.62 Å and 2 Y at 2.82 to 2.87 Å", "S3": "3 In (1 at 2.50 and 2 at 2.60 Å) and 1 Y at 2.86 Å", "S4": "3 In (1 at 2.48 and 2 at 2.72 Å) and 2 Y at 3.28 Å", "S5": "4 Y (2 at 2.76 and 2 at 2.82 Å) and 1 In at 3.33 Å", "S6": "1 In at 2.72 Å and 4 Y (2 at 2.86 and 2 at 2.88 Å)"}, "shortest_distances_of_other_pairs_Å": {"In–In": 3.67, "Y–Y": 3.84}, "lowest_mixture_of_other_formulas": [{"formula": "In2S3", "space_group": "I4_1/amd", "share_of_atoms": 0.455, "formation_energy_eV_per_atom": -0.767, "structure_is_from": "the Materials Project"}, {"formula": "Y2S3", "space_group": "Ia-3", "share_of_atoms": 0.455, "formation_energy_eV_per_atom": -2.408, "structure_is_by_analogy": true}, {"formula": "InS", "space_group": "P6_3/mmc", "share_of_atoms": 0.091, "formation_energy_eV_per_atom": -0.707, "structure_is_by_analogy": true}], "energy_above_that_mixture_meV_per_atom": 54}, "structure": {"cell": {"a": 11.933, "b": 21.37, "c": 3.845}, "sites": [["Y", "4g", 0.0209, 0.3249, 0], ["Y", "4g", 0.1838, 0.1601, 0], ["In", "2a", 0, 0, 0], ["In", "4h", 0.153, 0.5084, 0.5], ["In", "4h", 0.1585, 0.8344, 0.5], ["S", "2c", 0, 0.5, 0], ["S", "4g", 0.1599, 0.7624, 0], ["S", "4g", 0.2043, 0.0266, 0], ["S", "4h", 0, 0.0903, 0.5], ["S", "4h", 0.0904, 0.2366, 0.5], ["S", "4h", 0.1438, 0.6357, 0.5], ["S", "4h", 0.1553, 0.3858, 0.5]], "relaxed_in": "r²SCAN", "before_relaxation": {"source": "a calculated one from the Open Quantum Materials Database", "space_group": "Pbam", "cell": {"a": 11.903, "b": 21.51, "c": 3.865}, "sites": [["Y", "4g", 0.0173, 0.3259, 0], ["Y", "4g", 0.1765, 0.1592, 0], ["In", "2a", 0, 0, 0], ["In", "4h", 0.1537, 0.5072, 0.5], ["In", "4h", 0.1578, 0.8316, 0.5], ["S", "2c", 0, 0.5, 0], ["S", "4g", 0.1656, 0.7594, 0], ["S", "4g", 0.2036, 0.0269, 0], ["S", "4h", 0.0025, 0.0925, 0.5], ["S", "4h", 0.0835, 0.2371, 0.5], ["S", "4h", 0.1483, 0.6351, 0.5], ["S", "4h", 0.154, 0.3847, 0.5]]}}, "notes_on_the_results": {"notes": ["DFT reaches this structure both by itself and after a learned potential has taken the relaxation's first steps. No distortion of lower symmetry was looked for, except any that an order of spins or orbitals brings, so the crystal may be unstable against one.", "Through its 8 S, Y1 shares faces with 3 Y, edges with 1 Y and 6 In, and corners with 5 Y and 2 In. Through its 8 S, Y2 shares faces with 3 Y and 1 In, edges with 1 Y and 4 In, and corners with 4 Y and 4 In. Through its 6 S, In1 shares faces with 2 Y, edges with 2 In, and corners with 4 Y and 8 In (In–S–In 117 to 127°). Through its 6 S, In2 shares edges with 6 Y and 3 In, and corners with 5 In (In–S–In 117 to 180°). Through its 5 S, In3 shares edges with 4 Y, and corners with 4 Y and 5 In (In–S–In 103 to 117°).", "The Y₂S₃ in the mixture lies 9 meV per atom below a measured form, which is in space group P2_1/m (COD 4030479).", "The InS in the mixture lies 5 meV per atom below a measured form, which is in space group Pnnm (COD 1540925).", "No lower state came from starting with parallel spins.", "Its Fermi level lies about 0.7 eV above a gap of about 1.0 eV, with 2 electrons between them for every 44 atoms."]}, "run_times": {"relaxation_and_ground_state": ["The learned potential PET-MAD, first guess at the structure, which DFT may not use (44 atoms): 15 s on 4 vCPUs (AMD EPYC).", "r²SCAN single point, 6 runs (44 atoms): from 18 s (10 k-points, spin-polarised) to 40 s (42 k-points, spin-polarised, light settings) on 16 vCPUs (Intel Xeon), summing to 2.9 min.", "r²SCAN relaxation, 2 runs (44 atoms): 23 s (16 k-points, 6 steps) and 42 s (40 k-points, 8 steps) on 16 vCPUs (Intel Xeon).", "r²SCAN single point with band energies (44 atoms, 60 k-points, bands at 68 k-points): 71 s on 16 vCPUs (Intel Xeon).", "Together these used 83 vCPU-minutes."]}}